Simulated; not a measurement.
{"formula": "YIr2Al3", "space_group": "P6/mmm", "property": "electric field gradients and quadrupole couplings", "method": {"name": "r²SCAN", "program": "dft", "known_error": "These runs use the DFT code's usual PAW data, as the ground state did."}, "notes": ["The gradients are for atoms at rest. Vzz is the tensor's principal value of largest size. A coupling is the size of eQVzz/h, for the isotope's tabulated quadrupole moment Q (Stone, IAEA, INDC(NDS)-0833, 2021).", "Spin–orbit coupling is left out, which can move the gradients at and beside Ir. In our tests it moved some heavy elements' by next to nothing, and Bi's in Bi₂Se₃ by over half.", "The gradients are those of the magnetic state, whose order, uneven filling of the orbitals or slight distortion can give a site a gradient or an asymmetry that the structure's symmetry forbids. Where it makes a site's atoms differ, the largest is given. An NQR line leaves out the hyperfine field of that order, which would split it."], "caution": "Some of these results are doubtful; see the notes after them.", "structure": {"cell": {"a": 5.388, "c": 4.071}, "sites": [["Y", "1a", 0, 0, 0], ["Ir", "2c", "1/3", "2/3", 0], ["Al", "3g", 0.5, 0, 0.5]], "relaxed_in": "r²SCAN", "starting_structure": "a calculated one from the Alexandria database"}, "values": {"sites": {"Y": {"Vzz_1e21_V_per_m2": 14.3, "asymmetry": 0.0}, "Ir": {"Vzz_1e21_V_per_m2": 12.0, "asymmetry": 0.0, "Vzz_axis": "along c", "isotope": "191Ir", "quadrupole_coupling_size_MHz": 236, "highest_NQR_line_MHz": 118}, "Al": {"Vzz_1e21_V_per_m2": 4.18, "asymmetry": 0.79, "isotope": "27Al", "quadrupole_coupling_size_MHz": 14.8, "highest_NQR_line_MHz": 4.06}}}, "ground_state": {"method": "r²SCAN", "program": "dft", "energy_above_hull_meV_per_atom": 87, "magnetic_order": "ferromagnetic", "kind_of_order_is_decided_in_this_method": false}, "notes_on_the_results": {"notes": ["By Löwdin's projections in the DFT code, Ir's d orbitals hold 8.20 electrons, and dxy + dx²−y² − (dxz + dyz)/2 − dz² is +0.18, with z along the axis of Vzz. These counts move charge from anions to cations, so they compare only between sites with like neighbours, and to about 0.03 electron. A positive imbalance makes Vzz more positive, but uneven p orbitals, which aren't counted, often outweigh it.", "The gradient at Ir is less sure than the known error says.", "At Y and Al, a coarser mesh of k-points may change the gradient by up to a quarter, or by 0.04 × 10²¹ V/m² where it is small.", "The remaining notes are on the crystal's structure and ground state.", "The magnetic order is undecided, since the lowest states are too close to rank with confidence. DFT often gives a metal weak moments that the real one lacks, so this one's may not be real."]}, "run_times": {"this_property": ["r²SCAN single point with electric field gradients (6 atoms, 4,500 k-points, spin-polarised): 2.8 min on 4 vCPUs (Intel Xeon).", "r²SCAN single point with electric field gradients on a coarser k-mesh as a check (6 atoms, 2,304 k-points, spin-polarised): 2.4 min on 4 vCPUs (Intel Xeon).", "r²SCAN single point, 2 runs (6 atoms, 972 k-points, spin-polarised): 54 to 67 s each on 4 vCPUs (Intel Xeon).", "Together these used 29 vCPU-minutes."]}}